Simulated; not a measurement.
{"formula": "Sr2SmSbO6", "space_group": "P2_1/c", "property": "point defect", "of": {"defect": "N on O's site", "site": ["O", "4e", 0.2714, 0.6933, 0.0429]}, "method": {"name": "HSE06 supercell at one k-point, with the atoms held where r²SCAN left them after a search in PBEsol, and corrected for its size", "program": "VASP 6.6.1, with our DFT code for the band gap and the permittivities, and pydefect 0.10.1 for the correction"}, "notes": ["Only the nearest neighbours are listed, so longer bonds may be left out.", "The remaining notes are on the crystal's structure and ground state.", "Sm is calculated as trivalent, with its 4f electrons held in the core, so their moment and levels are left out. Its PAW file is pslibrary's, regenerated with an added f projector that was set by agreement with VASP.", "Sm's empty 4f level may really lie below the conduction band, and narrow the gap.", "The gap in r²SCAN is usually too narrow, unless a real 4f level lies inside it.", "The ground state's values with spin–orbit coupling are our DFT code's without it, plus the changes that VASP finds in r²SCAN, since our DFT code can't add it with our PAW files that hold 4f electrons in the core."], "caution": "Some of these results are doubtful; see the notes after them.", "values": {"host_band_gap_eV": 5.63, "stable_charges": [3, 2, 0, -1], "further_charges_may_be_stable": true, "transition_levels": [{"charges": "+3/+2", "above_valence_band_eV": 0.4, "below_conduction_band_eV": 5.23}, {"charges": "+2/0", "above_valence_band_eV": 1.55, "below_conduction_band_eV": 4.08}, {"charges": "0/-1", "above_valence_band_eV": 2.4, "below_conduction_band_eV": 3.22}]}, "structure": {"cell": {"a": 5.859, "b": 5.948, "c": 10.159, "beta": 124.89}, "sites": [["Sr", "4e", 0.2602, 0.0388, 0.7503], ["Sm", "2a", 0, 0, 0], ["Sb", "2d", 0.5, 0, 0.5], ["O", "4e", 0.1845, 0.0268, 0.2691], ["O", "4e", 0.2714, 0.6933, 0.0429], ["O", "4e", 0.3582, 0.2276, 0.0473]], "relaxed_in": "r²SCAN", "starting_structure": "a calculated one from the Materials Project"}, "ground_state": {"method": "r²SCAN", "program": "our DFT code", "energy_above_hull_meV_per_atom": 0, "magnetic_order_without_4f_moments": "none"}, "notes_on_the_results": {"notes": ["Charges from +3 to −1 were calculated, in a supercell of 80 atoms whose images lie 11.7 Å apart. There, at one mean-value k-point, away from Γ, VASP relaxed 19 defect structures with PBEsol, and then, with r²SCAN, the best at each charge that the defect held. A relaxation stops, often at its first step in the second functional, once it is predicted to gain under 4 meV more in the first or 8 meV in the second, and that gain is counted. One that runs out of steps may have up to 50 meV left. The size correction (after Kumagai and Oba) uses a static permittivity of 15.8 to 18.6 by axis. Of three sites it is on the one that is lowest at a charge of −1, by 0.00 and 0.03 eV in PBEsol. Its other charges were started only there, and on another site its levels may differ.", "VASP then ran HSE06 on five of the defect's structures and on the perfect cell, with the atoms held. Those are the states that were stable in r²SCAN or might become so, and the hybrid hasn't tested any other charge. The valence-band top is the perfect cell's highest level, moved by r²SCAN's step from its k-point to the true top, and the gap of 5.6 eV is HSE06's by our DFT code. These values leave out spin–orbit coupling, which hardly changes the ground state's gap. The 4f electrons of Sm are held in the core, so any band edge, level or trapping that they would bring is left out.", "As the Fermi level rises through the gap, the defect's charge goes from +3 to +2, then 0, then −1. (+3/+2) lies 0.40 eV above the valence-band top and 5.23 eV below the conduction-band bottom. (+2/0) lies 1.55 eV above the valence-band top and 4.08 eV below the conduction-band bottom. It takes more than one electron at once, but there the charge +1 lies 0.10 eV higher, so near that a negative U isn't shown. (0/−1) lies 2.40 eV above the valence-band top and 3.22 eV below the conduction-band bottom.", "Counting from the valence-band top, the study from r²SCAN's energies, in the same gap, has (+3/+2) at 0.47 eV; (+2/+1) at 1.38 eV; (+1/0) at 1.50 eV; (0/−1) at 2.47 eV.", "At a charge of −1, it has 1 Sb at 1.97 Å, 1 Sm at 2.23 Å and 3 Sr at 2.57 to 2.85 Å, where O had 1 Sb at 1.99 Å, 1 Sm at 2.29 Å and 3 Sr at 2.55 to 2.97 Å. At a charge of 0, with one unpaired electron and 82% of the atoms' spin on one N, it has 1 Sb at 2.04 Å, 1 Sm at 2.37 Å and 3 Sr at 2.63 to 2.97 Å, where O had 1 Sb at 1.99 Å, 1 Sm at 2.29 Å and 3 Sr at 2.55 to 2.97 Å. At a charge of +2, with one unpaired electron and 90% of the atoms' spin on one N and one O, it has 1 O at 1.40 Å, 1 Sb at 2.07 Å and 2 Sr at 2.69 Å, where O had 1 Sb at 1.99 Å, 1 Sm at 2.29 Å and 2 Sr at 2.55 to 2.81 Å (of which 1 Sm is now 2.75 Å away), and lies 0.8 Å off the site, and one O atom has moved 0.9 Å towards the defect's site. At a charge of +3, it has 1 O at 1.28 Å, 1 Sb at 2.09 Å and 1 Sr at 2.62 Å, where O had 1 Sb at 1.99 Å, 1 Sm at 2.29 Å and 2 Sr at 2.55 to 2.81 Å (of which 1 Sr is now 3.05 Å away and 1 Sm is now 2.90 Å away), and lies 1.0 Å off the site, and one O atom has moved 1.1 Å towards the defect's site.", "At a charge of +3, HSE06 leaves a force of 0.9 eV/Å, net of any in the perfect cell, on an atom, so that state might gain up to some tenths of an eV by relaxing.", "In the study in r²SCAN, the last hole at a charge of +3 is bound hardly more deeply, if at all, than one that traps itself in the perfect crystal, which gains 0.67 eV with its self-interaction avoided. So it may belong or pass to the host, and that charge may not be stable. HSE06 often makes so wide a gap too narrow, by a few tenths of an eV or, in the widest, by over 2 eV, so levels may lie further from one edge or both than is given, and one just inside the true gap may be missed.", "The remaining notes are on the crystal's structure and ground state.", "Learned potentials relaxed some other structures of this formula and put them higher, and DFT didn't calculate them, so one may still be lower."], "on_the_method": {"known_error": "Only two deep acceptors' levels were checked, which were 0.06 and 0.13 eV deeper than measured."}}, "run_times": {"this_property": ["Our DFT code, r²SCAN single point (20 atoms, 36 k-points): 9 s on 4 vCPUs (Intel Xeon).", "Our DFT code, HSE06 single point with band energies (20 atoms, 24 k-points, bands at 3 k-points): 2.2 min on 16 vCPUs (Intel Xeon).", "Our DFT code, r²SCAN single point with band energies (20 atoms, 64 k-points, bands at 4 k-points): 31 s on 4 vCPUs (Intel Xeon).", "Our DFT code, r²SCAN DFPT Γ-point phonons, permittivity and Born charges with their ground state (20 atoms, 36 k-points, 144-point k-mesh for the field's response in a reduced basis): 7.5 min on 16 vCPUs (AMD EPYC).", "pydefect, finite-size charge corrections, 25 runs: 1 to 4 s each on 4 vCPUs, summing to 58 s.", "Its runs, timed or not, include those on the perfect crystal, and the semilocal search for the defect's structures."]}}